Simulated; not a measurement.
{"film": "amorphous In–Sn oxide (In:Sn = 9:1)", "defect": "one added H", "series": "Added H atoms in amorphous In–Sn oxide (In:Sn = 9:1), from site to site", "method": "Plane-wave PAW DFT in our DFT code, at the one k-point (¼, ¼, ¼) and at the film's own fixed lattice. r²SCAN found the structures, with the middle of a smooth cutoff at 330 eV in the searches and then at 540 eV. HSE06, DD-PBE0 and HISS are single points at those structures, at 510 eV. DD-PBE0 has 1/ε∞ = 0.242 of exact exchange, by the film's calculated ε∞, and HISS is a double range-separated hybrid. An even number of electrons was relaxed without spin, and then tested for a lower magnetic state in r²SCAN, but in the hybrids only at saddles with a narrow gap. \"HSE06, relaxed\" is no single point, but has each structure converged again in HSE06. At each charge DFT relaxed starting structures about the site, and for a full shell that stayed there a learned potential proposed more. The lowest form at the site was taken, which needn't be the lowest in the cell. Where hops were searched, it then settled, step by step, into any lower minimum that it reaches with its electrons kept, either over less than 0.2 eV or, if that minimum is no hop away, by a way no higher than its lowest hop. Values are for the settled form unless they say otherwise. H was searched throughout one sphere, of radius 3.5 Å about an O, so its forms lie at different places. At +1 it's a hydroxyl. At −1 it was searched as H⁻ on metal, and separately as a hydroxyl beside two electrons that metals trap within 4.2 Å of the H, and a level takes the lower of those in each method unless it says otherwise. That second search mostly began by drawing two metals together as the O between them made way, or by making room for a lone pair on any Sn, Sb or Ge. It had no learned potential, hops or settling, so how fast its form arises is unknown, and charge 0 wasn't started from it. A hop moves an O or H by over 1.5 Å to another site, or changes what an H is bonded to. It keeps any trapped electrons at every minimum and saddle on its way, and in r²SCAN has a barrier back of at least 0.15 eV. Its barrier is r²SCAN's highest saddle over the start, with no zero-point energy or correction for images. Where it has several, those within 0.1 eV of that one were tested too, and some lower ones, as where its prefactor is large. Its rate adds the waiting time over any of them that lengthens the wait by a quarter or more in some method. An untested one may still be the slowest. A rate is along that one way, and counts no time in any minimum but the start. A hop's end may fall further. A single hop may be undone, so these aren't the activation energies of diffusion. Climbing-image nudged elastic bands (NEBs) ran towards the likeliest neighbouring minima. A saddle was sought at each hump, and any that converged was relaxed down both sides, until saddles, or NEBs with no hump, joined the two ends, or a few rounds had run. The lowest hops found are given, with each sort of end in turn. Rates are from harmonic transition-state theory with quantum modes and no thermal expansion, times Skodje and Truhlar's tunnelling factor for a parabolic barrier. A prefactor is one saddle's rate divided by exp(−barrier/kT), so it includes the zero-point energy, which the barrier leaves out. Every method's rate has r²SCAN's prefactor, in which any other mode within 15 cm⁻¹ of zero counts as 15. The modes are the whole cell's, at the lower cutoff. Structures and charges are r²SCAN's. A metal counts as bonded to O and to H within 2.65 and 2.45 Å for In and 2.6 and 2.35 Å for Sn. A bond to O is broken or made if it passes that by 0.15 Å on both sides. Coordinates are in Å from the O, the vacant site, the H or the middle of two H.", "film's_making": "The film is modelled by 6 cubic and periodic cells of 153 atoms, with no surface and no hydrogen of their own. They're fully oxidised (In at +3, Sn at +4), so no cation dopes them, and they have no carriers. A learned potential cooled each from a melt, at 30 K/ps from 1,900 to 700 K, at no pressure. Its cations began mixed at random, and cells so small can't show whether they would separate. 6 more of this film's cells were dropped for beginning to crystallise. r²SCAN relaxed the cells to zero pressure, though a cube keeps a shear stress, mostly of 1 to 2 GPa, and aged them: it put a vacancy (neutral, and +2) or a proton at each O, or a hydride beside each metal atom, relaxed, undid that and relaxed again, and kept forms that were over 0.04 eV lower with no O–O or metal–metal bond. A wider search can still find lower ones. A sputtered or ALD film isn't made so, and its structure may differ.", "known_errors": "A random sample of defects was repeated, across some tens of amorphous oxides of In or Sn with various other cations. At the same structures, 55 r²SCAN barriers differed in VASP by 0.04 eV (root mean square; 5% of their mean). Against the RPA at the same structures, 227 barriers differed by 14% of their mean in r²SCAN, 8% in HSE06, 7% in DD-PBE0 and 18% in HISS (root mean squares). On average r²SCAN's were 7% lower, and HISS's 7% higher. The following tests are of the same methods in amorphous In–Ga–Zn oxides, and not in this film. At 34 sites r²SCAN's search was repeated with twice the effort and another seed. Of their 50 lowest barriers, 37 stayed within 0.05 eV. The rest moved by a median of 24%, and three several-fold, mostly as the defect began in another form. At the full cutoff and with opposite finite differences, 12 hops' r²SCAN prefactors moved by 0.08 of a decade (root mean square; 20%), but the harmonic approximation itself wasn't tested. Converged again in cells eight times as large, in r²SCAN at the lower cutoff, 61 barriers moved by 0.10 eV (root mean square; 12% of their mean), and most where the defect rearranges the film widely. Nine more had saddles whose filled level lay over r²SCAN's conduction edge or within 0.3 eV of it, and at least four of those ionised. Even with their electrons kept at the defect, the nine fell by 25% on average (17% in HSE06 at those structures), and two by over 75%. ", "lab_check": "Nothing that this method gives for defects in this film has been checked against measurements. Against six measured amorphous oxides with Sn or Mg, HSE06's gaps were on average 31% too narrow, and HISS's and DD-PBE0's 12 and 15% off (root mean squares). What follows is of the same method in oxides of In, Ga and Zn alone. We found no measurement of single hops in a film, or of H⁻'s, so only H⁺'s long-range diffusion was tested. For H⁺ in crystalline In₂O₃, HSE06's diffusivity at 450 °C was 6 times the measured one, within our bar of 30 times, but its activation energy was 44% (0.21 eV) too high, which misses our bar of 25%. In amorphous InGaZnO₄, HSE06's diffusivity (a geometric mean of eight cells) was off from four measured ones by a factor of 12 (from the logarithms' root mean square), within the bar of 30, being about 12 times too low at 100 °C and 19 times too high at 400. Its activation energy was 54% (0.44 eV) over the slope through those four, which misses the bar of 25%, and the other methods' were 46 to 68% over. The search was widened after the first comparison, in which HSE06 had a factor of 14 and 61%. The four are from one study, by way of a later paper's figure, of films rich in H whose ratio we took to be 1:1:1, and don't lie on one line: deuterium's slope up to 200 °C is 0.89 eV, and H's from 300 °C is 1.29. In crystalline ZnO, where we set no bar as measured slopes disagree, HSE06's diffusivity at 300 °C was about 85 times two measured ones, which traps may lower. Models of films' anneals and transistors' drift that were built on like calculations have missed their tests against measurements.", "cell": {"atoms": "In54 Sn6 O93", "side_Å": 12.61, "film's_density_g/cm³": 6.94}, "site": "cell 4, site 101, an O that was chosen at random, apart from its cell's others", "charges": [{"charge": "+1", "start": {"hydrogen_is": "a hydroxyl", "hydrogen": [{"nearest_O_Å": 0.997, "next_O_Å": 1.63, "between_those_O_Å": 2.6, "nearest_O's_metals": "In at 2.27 Å (6 O), In at 2.28 Å (6 O), In at 2.29 Å (6 O)", "Bader_charge_e": 0.6}]}, "search": "33 relaxations at neighbouring places, 60 NEBs and 78 saddles", "hops": [{"hop": "the proton moves to another O", "saddles_on_the_way": 1, "H_moves_Å": [2.65], "film's_change": {"furthest_move": "O by 1.11 Å", "move_over_0.5_Å": "8 O and 3 In", "bonds_broken": "7 In–O and 1 Sn–O", "bonds_made": "7 In–O and 1 Sn–O"}, "saddle": {"its_unstable_mode_moves_most": "H", "hydrogen": [{"nearest_O_Å": 1.179, "next_O_Å": 1.25, "between_those_O_Å": 2.39, "nearest_O's_metals": "In at 2.22 Å (5 O), In at 2.24 Å (6 O), In at 2.33 Å (6 O)", "Bader_charge_e": 0.6}], "atoms_within_3.5_Å_of_the_moving_H_xyz": "H 0.00 0.00 0.00; O -0.02 0.14 1.17; O 0.26 0.18 -1.20; In 1.22 1.86 0.20; In 0.69 -1.78 -1.66; In -2.05 1.06 1.03; In 0.98 -1.75 1.75; O 2.01 -1.92 -0.08; O -0.83 2.75 0.43; O -2.46 1.04 -1.15; O -1.67 -1.91 -1.84; O -0.95 -2.68 1.53; O 1.09 2.53 -1.81; O 3.04 1.13 0.96; O -3.24 -0.77 0.71; In -1.17 2.75 -1.70", "imaginary_wavenumber_cm⁻¹": 744}, "end": {"hydrogen_is": "a hydroxyl", "hydrogen": [{"nearest_O_Å": 0.992, "next_O_Å": 1.68, "between_those_O_Å": 2.63, "nearest_O's_metals": "In at 2.08 Å (5 O), In at 2.32 Å (6 O), In at 2.38 Å (6 O)", "Bader_charge_e": 0.6}]}, "end_over_the_start_eV": {"r²SCAN": -0.1, "HSE06": -0.06, "DD-PBE0": -0.06, "HISS": -0.03, "HSE06, relaxed": -0.1}, "barrier_eV": {"r²SCAN": 0.51, "HSE06": 0.53, "DD-PBE0": 0.53, "HISS": 0.56, "HSE06, relaxed": 0.48}, "barrier's_range_across_methods": {"eV": 0.09, "percent_of_their_mean": 16}, "zero-point_change_eV": -0.12, "rates": {"100 °C": {"prefactor_THz": 300.0, "log10_of_the_rate_per_second": {"r²SCAN": 7.6, "HSE06": 7.3, "DD-PBE0": 7.3, "HISS": 6.9, "HSE06, relaxed": 8.0}, "range_in_decades": 1.2, "H's_rate_over_D's": 3.2}, "250 °C": {"prefactor_THz": 130.0, "log10_of_the_rate_per_second": {"r²SCAN": 9.2, "HSE06": 9.0, "DD-PBE0": 9.0, "HISS": 8.7, "HSE06, relaxed": 9.5}, "range_in_decades": 0.8, "H's_rate_over_D's": 2.4}, "400 °C": {"prefactor_THz": 80.0, "log10_of_the_rate_per_second": {"r²SCAN": 10.1, "HSE06": 9.9, "DD-PBE0": 9.9, "HISS": 9.7, "HSE06, relaxed": 10.3}, "range_in_decades": 0.6, "H's_rate_over_D's": 2.0}}}, {"hop": "the proton moves to another O", "saddles_on_the_way": 2, "at_the_highest": "H turns on its O", "H_moves_Å": [2.49], "film's_change": {"furthest_move": "O by 1.13 Å", "move_over_0.5_Å": "5 O and 1 In", "bonds_broken": "5 In–O and 1 Sn–O", "bonds_made": "5 In–O"}, "saddle": {"its_unstable_mode_moves_most": "H", "hydrogen": [{"nearest_O_Å": 0.958, "next_O_Å": 2.04, "between_those_O_Å": 2.63, "nearest_O's_metals": "In at 2.16 Å (5 O), In at 2.17 Å (6 O), In at 2.47 Å (7 O)", "Bader_charge_e": 0.55}], "atoms_within_3.5_Å_of_the_moving_H_xyz": "H 0.00 0.00 0.00; O -0.86 -0.39 0.14; O 1.65 -1.12 0.41; In 2.00 0.98 0.51; In 0.12 -2.52 -0.62; O 0.44 2.57 0.17; In -1.76 -0.29 2.10; In -2.33 -0.23 -1.46; O 2.42 0.62 -1.51; O -1.20 -1.80 -2.27; In 0.99 0.92 -2.94; O -2.90 1.68 -0.63; O -1.25 0.65 -3.11; O -3.33 -0.75 0.74", "imaginary_wavenumber_cm⁻¹": 434}, "end": {"hydrogen_is": "a hydroxyl", "hydrogen": [{"nearest_O_Å": 1.002, "next_O_Å": 1.57, "between_those_O_Å": 2.52, "nearest_O's_metals": "In at 2.14 Å (5 O), In at 2.22 Å (6 O), In at 2.52 Å (6 O)", "Bader_charge_e": 0.6}]}, "end_over_the_start_eV": {"r²SCAN": 0.37, "HSE06": 0.33, "DD-PBE0": 0.33, "HISS": 0.28, "HSE06, relaxed": 0.3}, "barrier_eV": {"r²SCAN": 0.81, "HSE06": 0.88, "DD-PBE0": 0.87, "HISS": 0.92, "HSE06, relaxed": 0.84}, "barrier's_range_across_methods": {"eV": 0.1, "percent_of_their_mean": 12}, "zero-point_change_eV": -0.02, "rates": {"100 °C": {"prefactor_THz": 10.0, "log10_of_the_rate_per_second": {"r²SCAN": 2.0, "HSE06": 1.1, "DD-PBE0": 1.2, "HISS": 0.6, "HSE06, relaxed": 1.6}, "range_in_decades": 1.4, "H's_rate_over_D's": 1.3}, "250 °C": {"prefactor_THz": 10.0, "log10_of_the_rate_per_second": {"r²SCAN": 5.2, "HSE06": 4.5, "DD-PBE0": 4.6, "HISS": 4.2, "HSE06, relaxed": 4.9}, "range_in_decades": 1.0, "H's_rate_over_D's": 1.3}, "400 °C": {"prefactor_THz": 11.0, "log10_of_the_rate_per_second": {"r²SCAN": 6.9, "HSE06": 6.4, "DD-PBE0": 6.5, "HISS": 6.2, "HSE06, relaxed": 6.7}, "range_in_decades": 0.8, "H's_rate_over_D's": 1.2}}}, {"hop": "the proton moves to another O", "saddles_on_the_way": 3, "at_the_highest": "a rearrangement on the way", "H_moves_Å": [3.66], "film's_change": {"furthest_move": "In by 0.62 Å", "move_over_0.5_Å": "1 In", "bonds_broken": "3 In–O", "bonds_made": "2 In–O"}, "saddle": {"its_unstable_mode_moves_most": "H", "hydrogen": [{"nearest_O_Å": 0.96, "next_O_Å": 2.16, "between_those_O_Å": 3.07, "nearest_O's_metals": "In at 2.17 Å (6 O), In at 2.23 Å (6 O)", "Bader_charge_e": 0.51}], "atoms_within_3.5_Å_of_the_moving_H_xyz": "H 0.00 0.00 0.00; O -0.25 0.10 -0.92; O 1.03 -0.80 1.72; In -0.63 0.34 2.22; In 1.16 -2.18 0.16; O -1.02 -2.36 0.05; In -2.30 0.97 -0.90; In 1.01 1.61 -1.86; O -2.06 1.36 1.15; O 0.85 1.92 1.89; In 2.62 0.69 1.25; O 2.83 0.92 -0.96; O -1.17 2.65 -1.47; O 1.75 -2.08 -1.91", "imaginary_wavenumber_cm⁻¹": 88}, "end": {"hydrogen_is": "a hydroxyl", "hydrogen": [{"nearest_O_Å": 1.0, "next_O_Å": 1.73, "between_those_O_Å": 2.7, "nearest_O's_metals": "In at 2.14 Å (5 O), In at 2.19 Å (6 O), In at 2.29 Å (6 O)", "Bader_charge_e": 0.6}]}, "end_over_the_start_eV": {"r²SCAN": 0.64, "HSE06": 0.72, "DD-PBE0": 0.71, "HISS": 0.82, "HSE06, relaxed": 0.71}, "barrier_eV": {"r²SCAN": 0.91, "HSE06": 0.75, "DD-PBE0": 0.76, "HISS": 0.55, "HSE06, relaxed": 0.71}, "barrier's_range_across_methods": {"eV": 0.36, "percent_of_their_mean": 48}, "zero-point_change_eV": 0.05, "other_saddles_that_slow_it": [{"over_r²SCAN's_highest_eV": {"r²SCAN": -0.1, "HSE06": 0.01, "DD-PBE0": 0.01, "HISS": 0.19}, "imaginary_wavenumber_cm⁻¹": 323, "zero-point_change_eV": -0.05, "prefactor_THz": {"100 °C": 11.0, "250 °C": 6.6, "400 °C": 4.9}}, {"over_r²SCAN's_highest_eV": {"r²SCAN": -0.15, "HSE06": -0.07, "DD-PBE0": -0.07, "HISS": 0.04}, "imaginary_wavenumber_cm⁻¹": 30, "zero-point_change_eV": 0.04, "prefactor_THz": {"100 °C": 3.3, "250 °C": 4.7, "400 °C": 5.7}}], "rates": {"100 °C": {"prefactor_THz": 1.1, "log10_of_the_rate_per_second": {"r²SCAN": -0.3, "HSE06": 1.9, "DD-PBE0": 1.7, "HISS": 3.0, "HSE06, relaxed": 2.3}, "range_in_decades": 3.2, "H's_rate_over_D's": 1.0}, "250 °C": {"prefactor_THz": 1.6, "log10_of_the_rate_per_second": {"r²SCAN": 3.4, "HSE06": 4.9, "DD-PBE0": 4.8, "HISS": 5.6, "HSE06, relaxed": 5.2}, "range_in_decades": 2.2, "H's_rate_over_D's": 1.0}, "400 °C": {"prefactor_THz": 2.0, "log10_of_the_rate_per_second": {"r²SCAN": 5.4, "HSE06": 6.5, "DD-PBE0": 6.4, "HISS": 7.1, "HSE06, relaxed": 6.8}, "range_in_decades": 1.6, "H's_rate_over_D's": 1.0}}, "notes": ["In HSE06, HISS and relaxed HSE06 there is little or no barrier back, so the end wouldn't last.", "Its rates, and H's over D's (in r²SCAN), count the other saddles given too, while the barrier and the prefactor beside them are those of r²SCAN's highest alone. A height over it is from single points at both saddles, as the search left them, with spin tested only at a narrow gap. Relaxed HSE06 takes HSE06's."]}]}, {"charge": "−1", "start": {"hydrogen_is": "H on metal", "hydrogen": [{"nearest_O_Å": 2.687, "its_metals": "In at 1.89 Å (5 O), In at 2.08 Å (4 O)", "Bader_charge_e": -0.47}]}, "search": "22 relaxations at neighbouring places, 12 NEBs and 20 saddles", "ionising": "It can give electrons to the conduction band, as it becomes a hydroxyl. In r²SCAN the lowest such way found has its top 0.95 eV over the start. That is only an upper bound, and has no rate, since the band lies well over its true edge at this k-point.", "hops": "None with a converged saddle and its electrons trapped all the way was found within about 2.5 eV, which doesn't show that there is none."}], "note_on_the_runs": "A run of rough relaxations has up to four, with the time of all and the steps of the longest.", "run_times": ["rough r²SCAN relaxations of a search, in our DFT code, 16 runs (154 atoms): 187 to 1,606 s each on 4 vCPUs (AMD EPYC, Intel Xeon).", "rough r²SCAN bands, with their saddles and descents, in our DFT code, 72 runs (154 atoms): 187 to 11,765 s each on 4 vCPUs (AMD EPYC, Intel Xeon).", "r²SCAN saddle search and single point, in our DFT code, 4 runs (154 atoms): 344 to 457 s each on 8 vCPUs (AMD EPYC, Intel Xeon).", "single points in HSE06, DD-PBE0, HISS, with the search for lower states, in our DFT code, 6 runs (154 atoms): 37 to 47 s each on one H100.", "HSE06 saddle search and single point, in our DFT code, 3 runs (154 atoms): 28 to 55 s each on one H100.", "r²SCAN relaxation and single point, in our DFT code, 3 runs (154 atoms): 211 to 421 s each on 8 vCPUs (AMD EPYC, Intel Xeon).", "HSE06 relaxation and single point, in our DFT code, 3 runs (154 atoms): 22 to 39 s each on one H100.", "the whole cell's rough r²SCAN force constants, by finite differences, in our DFT code, 6 runs (154 atoms): 164 to 218 s each on one H100.", "single points in r²SCAN, HSE06, DD-PBE0, HISS, with the search for lower states, in our DFT code, 3 runs (154 atoms): 38 to 42 s each on one H100."]}